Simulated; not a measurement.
{"formula": "ZrV2Al5", "space_group": "I4/mmm", "property": "Bader charges", "method": {"name": "r²SCAN, with Bader's analysis of the density", "program": "our DFT code", "known_error": "In our tests on over 100 crystals, our DFT code's and VASP's mean charges of an element differed by 0.01 e in the median, and by about 0.3 e at most, in perchlorates, where our DFT code's match a calculation with all the electrons."}, "notes": ["Sites are numbered by element in the order of the structure's list, and are given only where an element's atoms differ by 0.05 e or more.", "A Bader charge is not an oxidation state: in a salt it's usually smaller, and in an alloy it also counts how the atoms share the space.", "Our own script averages the atoms' charges, and gives any maximum of the density on a bond between two like atoms of a non-metal or metalloid to those atoms.", "Electrons between the atoms, as in an electride, count as an atom's unless the density has a maximum there."], "caution": "The crystal's structure or ground state is in some doubt; see the notes after the results.", "values": {"mean_charges_e": {"Zr": 0.78, "V": 0.23, "Al": -0.25}, "charges_of_unlike_sites_e": {"Al1": -0.32, "Al2": -0.23}, "mean_basin_volumes_Å3": {"Zr": 16.4, "V": 13.9, "Al": 16.3}}, "structure": {"cell": {"a": 3.931, "c": 16.265}, "sites": [["Zr", "2a", 0, 0, 0], ["V", "4e", 0, 0, 0.2458], ["Al", "2b", 0, 0, 0.5], ["Al", "8g", 0, 0.5, 0.1336]], "relaxed_in": "r²SCAN", "starting_structure": "a calculated one from the Alexandria database"}, "ground_state": {"method": "r²SCAN", "program": "our DFT code", "energy_above_hull_meV_per_atom": 51, "magnetic_order": "antiferromagnetic"}, "notes_on_the_results": {"notes": ["The remaining notes are on the crystal's structure and ground state.", "Only some starts reach its moments, and DFT often gives such a metal moments that the real one lacks, so this one's may not be real."]}, "run_times": {"this_property": ["Our DFT code, r²SCAN single point with Bader charges (8 atoms, 784 k-points, spin-polarised): 92 s on 4 vCPUs (AMD EPYC)."]}}